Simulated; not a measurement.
{"series": "CH3C(CH2)(CH3)NH2* + O* → CH3C(CH)(CH3)NH2* + OH*, on the clean faces of conductors", "what_changes": "the face", "about": "These values are gathered from the members' own records, and the series may have further members that aren't given here. A pair of members is compared in the methods that have both. The methods disagree on it if two put it in opposite orders, each by more than any stated margin, and it's otherwise too close to tell if one is within that margin. Signs are counted likewise. A percentage is null where the mean size is within the margin. Agreement between methods doesn't show that they're right.", "quantities": [{"quantity": "the reaction's energy, in eV", "methods_and_checks": ["Plane-wave PAW DFT. rev-vdW-DF2 made the structures and vibrations, from starts that learned potentials proposed, and r²SCAN+rVV10, optB88-vdW and RPBE are single points on those structures. optB88-vdW is close kin to rev-vdW-DF2, so their agreement shows little, and RPBE has no dispersion, so it binds large fragments too weakly. A star marks what is adsorbed. Each fragment is alone in its cell on a clean face, where a film that grows is crowded and rough. Energies are electronic, with no zero-point energy unless they say so. Against 9 binding energies of H, O and small molecules on Ru, Rh and Ir, derived from measurements, the mean absolute error was 0.33 eV (29% of the mean size) in rev-vdW-DF2, 0.49 (43%) in r²SCAN+rVV10, 0.33 (29%) in optB88-vdW and 0.29 (25%) in RPBE. In rev-vdW-DF2, all of them were too strong. RPBE's error is mostly that of NH₃ and two alkanes, which it binds too weakly or not at all. In rev-vdW-DF2, 7 differences between them of over 0.2 eV (0.61 on average) were 25% off, and 100% had the right sign. So rev-vdW-DF2 missed our pass mark (0.2 eV and 25%, with differences under 50% off and 85% right in sign). Trends between faces are barely tested. No measured case had a halogen, a precursor or a large ligand, or was on Mo or a compound."], "members": [{"member": "Mo(110)", "rev-vdW-DF2": 0.48, "r²SCAN+rVV10": 0.46, "optB88-vdW": 0.54, "RPBE": 0.62}, {"member": "Ru(0001)", "rev-vdW-DF2": 0.4, "r²SCAN+rVV10": 0.44, "optB88-vdW": 0.44, "RPBE": 0.43}, {"member": "W(110)", "rev-vdW-DF2": 0.55, "r²SCAN+rVV10": 0.51, "optB88-vdW": 0.62, "RPBE": 0.68}], "agreement": {"margin": 0.05, "all methods but RPBE": {"on_each_member's_sign": {"agree": 3, "disagree": 0}, "on_each_pair's_order": {"agree": 1, "disagree": 0, "too_close_to_tell": 2}}, "all methods": {"on_each_member's_sign": {"agree": 3, "disagree": 0}, "on_each_pair's_order": {"agree": 1, "disagree": 0, "too_close_to_tell": 2}}, "r²SCAN+rVV10 against rev-vdW-DF2": {"on_each_member's_sign": {"agree": 3, "disagree": 0}, "on_each_pair's_order": {"agree": 1, "disagree": 0, "too_close_to_tell": 2}, "mean_difference": -0.00667, "mean_absolute_difference_as_percent_of_the_mean_size": 7.0, "mean_absolute_difference_in_changes_between_members_as_percent_of_their_mean_size": 53.3}, "optB88-vdW against rev-vdW-DF2": {"on_each_member's_sign": {"agree": 3, "disagree": 0}, "on_each_pair's_order": {"agree": 3, "disagree": 0}, "mean_difference": 0.0567, "mean_absolute_difference_as_percent_of_the_mean_size": 11.9, "mean_absolute_difference_in_changes_between_members_as_percent_of_their_mean_size": 20.0}, "RPBE against rev-vdW-DF2": {"on_each_member's_sign": {"agree": 3, "disagree": 0}, "on_each_pair's_order": {"agree": 3, "disagree": 0}, "mean_difference": 0.1, "mean_absolute_difference_as_percent_of_the_mean_size": 21.0, "mean_absolute_difference_in_changes_between_members_as_percent_of_their_mean_size": 73.3}}}, {"quantity": "the barrier, as the rise from the reactants to the highest of them, the top and the products, in eV", "methods_and_checks": ["Plane-wave PAW DFT. rev-vdW-DF2 made the structures and vibrations, from starts that learned potentials proposed, and r²SCAN+rVV10, optB88-vdW and RPBE are single points on those structures. optB88-vdW is close kin to rev-vdW-DF2, so their agreement shows little, and RPBE has no dispersion, so it binds large fragments too weakly. A star marks what is adsorbed. Each fragment is alone in its cell on a clean face, where a film that grows is crowded and rough. Energies are electronic, with no zero-point energy unless they say so. Against 15 barriers of small molecules on Ru, Rh, Ir and NiAl, derived from measurements (three are those of functionals that match molecular beams, one of them RPBE), the mean absolute error was 0.41 eV (46% of the mean size) in rev-vdW-DF2, 0.50 (55%) in r²SCAN+rVV10, 0.35 (39%) in optB88-vdW and 0.16 (18%) in RPBE. On average rev-vdW-DF2 put the 7 from the gas 0.56 eV (77%) too low, the 5 splittings on the surface 0.29 eV (31%) too low and the 3 recombinations 0.28 eV (22%) too high. In rev-vdW-DF2, 29 differences between them of over 0.2 eV (0.87 on average) were 58% off, and 86% had the right sign. So rev-vdW-DF2 missed our pass mark (0.2 eV and 25%, with differences under 50% off and 85% right in sign). RPBE met it. Trends between faces are barely tested. No measured case had a halogen, a precursor or a large ligand, or was on Mo or a silicide."], "members": [{"member": "Mo(110)", "rev-vdW-DF2": 1.36, "r²SCAN+rVV10": 1.39, "optB88-vdW": 1.46, "RPBE": 1.49}, {"member": "Ru(0001)", "rev-vdW-DF2": 1.36, "r²SCAN+rVV10": 1.45, "optB88-vdW": 1.42, "RPBE": 1.4}, {"member": "W(110)", "rev-vdW-DF2": 1.32, "r²SCAN+rVV10": 1.4, "optB88-vdW": 1.38, "RPBE": 1.4}], "agreement": {"margin": 0.05, "all methods but RPBE": {"on_each_member's_sign": {"agree": 3, "disagree": 0}, "on_each_pair's_order": {"agree": 0, "disagree": 0, "too_close_to_tell": 3}}, "all methods": {"on_each_member's_sign": {"agree": 3, "disagree": 0}, "on_each_pair's_order": {"agree": 0, "disagree": 1, "too_close_to_tell": 2}}, "r²SCAN+rVV10 against rev-vdW-DF2": {"on_each_member's_sign": {"agree": 3, "disagree": 0}, "on_each_pair's_order": {"agree": 0, "disagree": 0, "too_close_to_tell": 3}, "mean_difference": 0.0667, "mean_absolute_difference_as_percent_of_the_mean_size": 5.0, "mean_absolute_difference_in_changes_between_members_as_percent_of_their_mean_size": null}, "optB88-vdW against rev-vdW-DF2": {"on_each_member's_sign": {"agree": 3, "disagree": 0}, "on_each_pair's_order": {"agree": 0, "disagree": 0, "too_close_to_tell": 3}, "mean_difference": 0.0733, "mean_absolute_difference_as_percent_of_the_mean_size": 5.4, "mean_absolute_difference_in_changes_between_members_as_percent_of_their_mean_size": null}, "RPBE against rev-vdW-DF2": {"on_each_member's_sign": {"agree": 3, "disagree": 0}, "on_each_pair's_order": {"agree": 0, "disagree": 0, "too_close_to_tell": 3}, "mean_difference": 0.0833, "mean_absolute_difference_as_percent_of_the_mean_size": 6.2, "mean_absolute_difference_in_changes_between_members_as_percent_of_their_mean_size": null}}}]}